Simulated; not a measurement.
{"formula": "C4H10DyN3O12", "space_group": "P-1", "property": "orbital make-up of the electronic states", "method": {"name": "r²SCAN+rVV10, with Löwdin's projections of the states", "program": "our DFT code", "known_error": "In our tests on 61 crystals, our DFT code and VASP agreed within 0.05 eV on a centre and 1 point on a share nine times in ten, but another choice of orbitals often changes a share by 10 to 60% of itself, and typically moves a centre by 0.1 eV, or by 0.3 for an early metal's d and 0.7 for a metal's p."}, "notes": ["Our DFT code projects the states on free atoms' orbitals, made orthogonal by Löwdin's method, and our own script averages over energy, so counts and shares are approximate.", "A shell's centre is the mean energy of the middle 80% of its filled states, over all its element's atoms, and its marks are the means around their 10% and 90% points. Its count includes its share of the bonds, so a formally empty shell has one too.", "What a shell has below the lowest energy that is counted, as in the 2s bands of N, O and F, is left out, so its count can be short.", "Energies are from the valence-band top, and states are counted down to −12 eV. A shell may have gaps between its marks, so its centre is a mean and needn't be a level. Weight in a distant band can pull a mark far out, and the centre too.", "The shares of the highest filled and the lowest empty state are means over any states that are degenerate with them. Those within 0.3 eV can differ, since a flatter band nearby can outweigh that state.", "The rest of the states lies in shells that aren't named, such as most elements' outer s, or in no orbital, as between the atoms. Most metals' empty p shells aren't projected on, so their neighbours' counts and shares take in part of that weight.", "The d shell of Dy is wide enough to take in part of the neighbours' states, so its weight in the filled states can be too high.", "The remaining notes are on the crystal's structure and ground state.", "Dy is calculated as trivalent, with its 4f electrons held in the core, so their moment and levels are left out. Its PAW file is pslibrary's, regenerated with an added f projector that was set by agreement with VASP.", "The gap in r²SCAN+rVV10 is usually too narrow, but the 4f levels that are left out, above all Pr's and Tb's, can really lie inside a wide gap, and make the real one narrower still."], "values": {"filled_shells": {"Dy 5d": {"electrons_per_atom": 1.2, "centre_eV": -4.4, "lower_mark_eV": -8.2, "upper_mark_eV": -1.3}, "C 2p": {"electrons_per_atom": 2.3, "centre_eV": -5.51, "lower_mark_eV": -8.3, "upper_mark_eV": -2.5}, "O 2p": {"electrons_per_atom": 4.6, "centre_eV": -3.38, "lower_mark_eV": -8.0, "upper_mark_eV": -0.9}, "N 2p": {"electrons_per_atom": 2.3, "centre_eV": -7.54, "lower_mark_eV": -8.8, "upper_mark_eV": -4.7}, "H 1s": {"electrons_per_atom": 0.5, "centre_eV": -6.04, "lower_mark_eV": -8.9, "upper_mark_eV": -3.5}}, "shares_within_0.3_eV_of_the_valence_band_top_percent": {"O 2p": 98, "N 2p": 1, "C 2p": 1, "the rest": 1}, "shares_within_0.3_eV_of_the_conduction_band_bottom_percent": {"O 2p": 55, "N 2p": 37, "Dy 5d": 2, "C 2p": 1, "H 1s": 1, "the rest": 4}, "shares_of_the_highest_filled_state_percent": {"O 2p": 97, "C 2p": 1, "N 2p": 1, "the rest": 1}, "shares_of_the_lowest_empty_state_percent": {"O 2p": 53, "N 2p": 36, "Dy 5d": 3, "C 2p": 2, "H 1s": 1, "the rest": 4}}, "structure": {"cell": {"a": 7.871, "b": 8.675, "c": 9.564, "alpha": 66.84, "beta": 89.26, "gamma": 71.39}, "sites": [["Dy", "2i", 0.0909, 0.4798, 0.2567], ["C", "2i", 0.0968, 0.7416, 0.4406], ["C", "2i", 0.1117, 0.1908, 0.0881], ["C", "2i", 0.1715, 0.8892, 0.4195], ["C", "2i", 0.195, -0.0086, 0.1414], ["O", "2i", 0.0145, 0.2791, 0.465], ["O", "2i", 0.0173, 0.2708, 0.9597], ["O", "2i", 0.1422, 0.2614, 0.1723], ["O", "2i", 0.1539, 0.6502, 0.3648], ["O", "2i", 0.205, 0.3439, 0.6958], ["O", "2i", 0.2133, 0.5057, 0.8167], ["O", "2i", 0.2648, 0.8293, 0.8188], ["O", "2i", 0.3394, 0.5133, 0.1199], ["O", "2i", 0.3638, 0.2909, 0.4231], ["O", "2i", 0.4349, 0.9572, 0.6684], ["O", "2i", 0.4716, 0.8917, 0.9124], ["O", "2i", 0.4555, 0.387, 0.7323], ["N", "2i", 0.2928, 0.9066, 0.2989], ["N", "2i", 0.2938, 0.4106, 0.7493], ["N", "2i", 0.3894, 0.8907, 0.8039], ["H", "2i", 0.0623, 1.0166, 0.3869], ["H", "2i", 0.0911, 0.934, 0.1384], ["H", "2i", 0.2459, 0.86, 0.5278], ["H", "2i", 0.2912, 0.9621, 0.0643], ["H", "2i", 0.3098, 0.6033, 0.0146], ["H", "2i", 0.3367, 0.2224, 0.5233], ["H", "2i", 0.3725, 0.9796, 0.3056], ["H", "2i", 0.3824, 0.7824, 0.3155], ["H", "2i", 0.43, 0.5384, 0.1685], ["H", "2i", 0.4413, 0.2018, 0.3889]], "relaxed_in": "r²SCAN+rVV10", "starting_structure": "a measured one from the Crystallography Open Database"}, "ground_state": {"method": "r²SCAN+rVV10", "program": "our DFT code", "energy_above_hull_meV_per_atom": 349, "magnetic_order_without_4f_moments": "none"}, "notes_on_the_results": {"notes": ["The remaining notes are on the crystal's structure and ground state.", "Its volume ends 5% smaller than in the measured structure from which it began. The calculation leaves out thermal and zero-point expansion."]}, "run_times": {"this_property": ["Our DFT code, r²SCAN+rVV10 single point with density of states (60 atoms, 48 k-points, 448-point k-mesh for the density of states): 7.5 min on 16 vCPUs (AMD EPYC)."]}}